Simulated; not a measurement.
{"formula": "MgHgCd2S4", "space_group": "I-42m", "property": "point defect", "of": {"defect": "Li on Hg's site"}, "method": {"name": "HSE06 supercell at one k-point, with the atoms held where r²SCAN+rVV10 left them after a search in PBEsol, and corrected for its size", "program": "VASP 6.6.1, with our DFT code for the band gap and the permittivities, and pydefect 0.10.1 for the correction", "known_error": "Only two deep acceptors' levels were checked, which were 0.06 and 0.13 eV deeper than measured; it binds localised holes less deeply than our study in r²SCAN, by up to 2 eV in the widest gaps."}, "notes": ["Charges from +3 to −1 were calculated, in a supercell of 48 atoms whose images lie 10.9 Å apart. There, at one mean-value k-point, away from Γ, VASP relaxed 13 defect structures with PBEsol, and then, with r²SCAN+rVV10, the best at each charge that the defect held. A relaxation stops, often at its first step in the second functional, once it is predicted to gain under 4 meV more in the first or 8 meV in the second, and that gain is counted. One that runs out of steps may have up to 50 meV left. The size correction (after Kumagai and Oba) uses a static permittivity of 9.7 to 10.7 by axis.", "VASP then ran HSE06 on three of the defect's structures and on the perfect cell, with the atoms held. Those are the states that were stable in r²SCAN or might become so, and the hybrid hasn't tested any other charge. The valence-band top is the perfect cell's highest level, moved by r²SCAN's step from its k-point to the true top, and the gap of 2.2 eV is HSE06's by our DFT code. These values leave out spin–orbit coupling, which hardly changes the ground state's gap.", "The remaining notes are on the crystal's structure and ground state.", "The gap in r²SCAN+rVV10 is typically 20 to 30% too narrow, by our tests."], "caution": "Some of these results are doubtful; see the notes after them.", "values": {"host_band_gap_eV": 2.21, "stable_charges": [1, -1], "further_charges_may_be_stable": true, "transition_levels": [{"charges": "+1/-1", "above_valence_band_eV": 0.27, "below_conduction_band_eV": 1.94}]}, "structure": {"cell": {"a": 5.8, "c": 11.644}, "sites": [["Mg", "2a", 0, 0, 0], ["Hg", "2b", 0, 0, 0.5], ["Cd", "4d", 0, 0.5, 0.25], ["S", "8i", 0.2409, 0.2409, 0.1227]], "relaxed_in": "r²SCAN+rVV10", "starting_structure": "a calculated one from the Alexandria database"}, "ground_state": {"method": "r²SCAN+rVV10", "program": "our DFT code", "energy_above_hull_meV_per_atom": 29, "magnetic_order": "none"}, "notes_on_the_results": {"notes": ["As the Fermi level rises through the gap, the defect's charge goes from +1 to −1. (+1/−1) lies 0.27 eV above the valence-band top and 1.94 eV below the conduction-band bottom. It takes more than one electron at once (negative U), and there the charge 0 lies 0.18 eV higher by a hydrogen-like estimate.", "Counting from the valence-band top, the study from r²SCAN+rVV10's energies, in the same gap, has (0/−1) at 0.30 eV. That study's energy at a charge of 0 isn't plain r²SCAN's, whose self-interaction tends to spread a carrier. The trapped hole's energy is taken from its orbital, as calculated in the same structure without that carrier.", "At a charge of −1, it has 4 S at 2.46 Å, where Hg had 4 S at 2.56 Å. At a charge of +1, it has 4 S at 2.33 to 2.44 Å, where Hg had 4 S at 2.56 Å, and lies 0.5 Å off the site, and 2 S atoms have moved 1.1 Å off their sites.", "Places off the site weren't searched at a charge of −1, and so small an ion may lie lower at one. This Li has no valence electron left to give once the defect's charge is −1, so at +1 the further holes are on the host's atoms, some of which may have formed a new bond. Only the nearest neighbours are listed, so longer bonds may be left out.", "No starting structure put a second hole into the first one's distortion, so a state with two may lie lower than any here, which would deepen its level or add one.", "A charge of 0 came out stable in r²SCAN, and here its energy is only an estimate, so the level that skips it may be false."]}, "run_times": {"this_property": ["Our DFT code, r²SCAN single point, 2 runs (8 atoms): 6 s (75 k-points) and 14 s (200 k-points) on 4 vCPUs (Intel Xeon 6975P-C).", "Our DFT code, r²SCAN single point with band energies, 3 runs (8 atoms): from 8 s (75 k-points, bands at 3 k-points) to 12 s (75 k-points, bands at 49 k-points) on 4 vCPUs, summing to 30 s.", "Our DFT code, HSE06 single point (8 atoms, 75 k-points): 26 s on 16 vCPUs (AMD EPYC).", "Our DFT code, r²SCAN DFPT Γ-point phonons, permittivity and Born charges with their ground state (8 atoms, 75 k-points, further k-points of its own for the field's response): 33 s on 16 vCPUs (AMD EPYC).", "pydefect, finite-size charge corrections, 19 runs: 2 to 5 s each on 4 vCPUs (AMD EPYC), summing to 55 s.", "Its runs, timed or not, include those on the perfect crystal, and the semilocal search for the defect's structures."]}}